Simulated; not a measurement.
{"formula": "Ca4Bi6O13", "space_group": "Amm2", "property": "lattice thermal conductivity", "of": {"temperature_K": 600}, "method": {"name": "the phonons' Boltzmann equation by relaxation times, with three-phonon and isotope scattering, and wave-like tunnelling between branches, on forces from r²SCAN", "program": "The DFT code and phono3py 4.13, with our own scripts for the force constants", "known_error": "In our tests near 300 K, some in PBEsol, crystals that were too anharmonic for this method or had imaginary modes came out at 0.3 to 4 times the measured value."}, "notes": ["The crystal is taken as perfectly ordered, and any mixing of its elements on one kind of site, as in a solid solution, would usually lower the conductivity, and greatly if their masses differ widely.", "An element's sites are numbered in the order in which the structure lists them.", "Wavevectors q are in the reciprocal axes of the conventional cell.", "The vibrations are calculated without spin–orbit coupling, which can shift them with such heavy atoms.", "The remaining notes are on the crystal's structure and ground state.", "With spin–orbit coupling a gap in r²SCAN is usually too narrow, so it needn't be nearer the real one than the gap without."], "caution": "Some of these results are doubtful; see the notes after them.", "values": {"conductivity_W_per_m_K": null}, "structure": {"cell": {"a": 7.229, "b": 17.473, "c": 5.935}, "sites": [["Ca", "8f", 0.2469, 0.2147, 0], ["Bi", "4c", 0.2723, 0, 0.0707], ["Bi", "4d", 0, 0.1118, 0.5495], ["Bi", "4e", 0.5, 0.1136, 0.558], ["O", "2a", 0, 0, 0.168], ["O", "4d", 0, 0.217, 0.7156], ["O", "4e", 0.5, 0.2203, 0.706], ["O", "8f", 0.2433, 0.1536, 0.3559], ["O", "8f", 0.267, 0.0895, 0.8401]], "relaxed_in": "r²SCAN", "starting_structure": "a calculated one from the Materials Project"}, "ground_state": {"method": "r²SCAN", "program": "dft", "energy_above_hull_meV_per_atom": 4, "magnetic_order": "none"}, "notes_on_the_results": {"notes": ["The conductivity isn't settled, since the fitted force constants give imaginary phonons, among them one of 25i cm⁻¹ at q = (1/5, 1, 0) (in the Brillouin zone of Amm2), with 59% of its kinetic energy on O (26% on O5 and 23% on O1) and 35% on Bi (27% on Bi1), so the crystal may be unstable at 0 K in this method, though the error from the fit or the k-points can be as large in a soft mode.", "With the imaginary modes simply left out, phono3py gives 1.1 W/(m K) at 600 K, as a mean over directions, with principal values from 0.74 to 1.7. That is by relaxation times and tunnelling, and without four-phonon scattering. It may be far off, and counts as no value. In our test in DFT, five real crystals with modes of up to 110i cm⁻¹ came out at 0.3 to 1.9 times their measured conductivities.", "A separate calculation of its harmonic spectrum, by frozen waves, found no imaginary mode at its own wavevectors.", "The remaining notes are on the crystal's structure and ground state.", "The crystal's relaxation began in space group Pm with 23 atoms in the primitive cell, and ended within 0.03 Å of the higher symmetry of space group Amm2.", "Without spin–orbit coupling, a wide gap in r²SCAN of an oxide of Bi is typically within about 10% of the measured edge of absorption."]}, "run_times": {"this_property": ["Drawing of randomly displaced supercells: 3 s on 4 vCPUs (AMD EPYC).", "r²SCAN single point, 60 runs: from 8 s (69 atoms, 4 k-points) to 37 s (115 atoms, 6 k-points) on 16 vCPUs (AMD EPYC), summing to 16 min.", "r²SCAN single point, 14 runs: from 17 s (69 atoms, 2 k-points) to 34 s (115 atoms, 1 k-point) on 4 vCPUs (AMD EPYC), summing to 5.7 min.", "r²SCAN DFPT permittivity and Born charges with their ground state (23 atoms, 54 k-points, further k-points of its own for the field's response): 2.0 min on 16 vCPUs (AMD EPYC).", "phono3py, harmonic phonons, after a fit of force constants to given forces (23 atoms, 294 q-points): 2.0 min on 16 vCPUs (Intel Xeon).", "phono3py, phonon Boltzmann transport by relaxation times with three-phonon scattering, after a fit of force constants to given forces (23 atoms, 294 q-points): 5.2 min on 16 vCPUs (AMD EPYC).", "Together these used 7.1 vCPU-hours."]}}